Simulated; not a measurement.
{"formula": "Sc3Pd3Ge2Si", "space_group": "P-62m", "property": "optical response and colour of a metal", "method": {"name": "r²SCAN", "program": "dft", "known_error": "In our tests on 21 metals, its reflectance near 633 nm missed the measured one by 4 percentage points in the median, but by 19 to 28 in copper, TiN and AuAl₂, and in an earlier test by 38 in VN."}, "notes": ["The spectrum is that of independent particles, without local fields or spin–orbit coupling. The free electrons' damping isn't calculated, but taken as 0.1 eV. The transitions between bands are smeared by 0.1 eV, and their lifetimes, which would smooth peaks and dips, are left out.", "A reflectance is a flat surface's at normal incidence, and the colour is that of its mirror reflection in daylight. They and ε are means over polarisations. The film is free-standing and has that mean ε, and the sunlight is AM1.5G. The sphere is far smaller than the wavelength, and a value for a range is a mean over photon energy. The dip is the lowest clear local minimum from 390 to 750 nm, and its place is only rough.", "The lowest plasmon is taken as the first energy at which ε₁ rises through zero with an ε₂ under 2, or under 5 if that zero is sharp. The strongest peak of energy loss can lie far higher. Over 8 eV ε₁ often grazes zero, so the plasmon can be many eV wide, and another zero could have counted. Its energy hasn't been tested against measurement."], "values": {"unscreened_plasma_energy_of_free_electrons_eV": 3.76, "least_unscreened_plasma_energy_over_polarisations_eV": 3.05, "polarisation_of_plasmon_and_onset": "along c", "lowest_plasmon_eV": 16.19, "interband_onset_eV": null, "reflectance_percent": {"450 nm": 42, "550 nm": 44, "633 nm": 49, "650 nm": 48}, "permittivity_at_633_nm": {"ε1": 4.0, "ε2": 17}, "dip_in_reflectance": {"wavelength_nm": 480, "reflectance_percent": 39}, "interband_ε2": {"0.5 eV": 40, "0.75 eV": 21, "1 eV": 15, "1.25 eV": 15, "1.5 eV": 15, "2 eV": 16, "3 eV": 13, "5 eV": 8.4}, "colour_CIELAB": {"L*": 72, "a*": 4, "b*": 3, "C*": 5}, "sunlight_absorbed_by_an_opaque_piece_percent": 50, "daylight_through_a_10_nm_film_percent": 32, "width_of_hyperbolic_range_eV": 0.0, "absorption_of_a_small_sphere_in_water_um2_per_um3": {"400 to 700 nm": 15, "700 to 1350 nm": 7.2}, "mean_interband_ε2_from_800_to_2500_nm": 19}, "structure": {"cell": {"a": 6.702, "c": 3.882}, "sites": [["Sc", "3f", 0.4207, 0, 0], ["Pd", "3g", 0.7571, 0, 0.5], ["Ge", "2d", "1/3", "2/3", 0.5], ["Si", "1a", 0, 0, 0]], "relaxed_in": "r²SCAN", "starting_structure": "a guess, made by putting other elements into another crystal's structure, and relaxing or resizing it with learned potentials"}, "ground_state": {"method": "r²SCAN", "program": "dft", "energy_above_hull_meV_per_atom": 0, "magnetic_order": "none"}, "notes_on_the_results": {"notes": ["The free electrons' plasma energy is 3.76 eV (3.1 across c and 4.9 along c). The plasmon is given for light polarised along c, where the crystal conducts best. That polarisation's ε₁ first rises through zero at 2.33 eV, but with an ε₂ of 9.0 that is too damped to count as a plasmon. The lowest zero that is sharp, or has little loss, is the plasmon at 16.19 eV.", "For light polarised along c, the ε₂ of the transitions between bands is already over 1 at 0.3 eV, the lowest energy that is looked at, so no onset is given. A clear window, in which it stays under 1 just above the plasmon, is looked for only where the plasmon lies under 5 eV.", "At 633 nm, by axis, ε is 7.2 + 18i across c and −2.2 + 14i along c. Depending on the polarisation, it reflects 47% across c and 51% along c, a contrast of 4 points.", "The absorption of a small sphere of it in water has no strong, clear peak between 0.5 and 5 eV, but rises to 54 μm² per μm³ by 5 eV. The sphere's plasmon needs ε₁ near −3.5 and a small ε₂.", "From 1.01 eV to 2.32 eV, ε₁ is negative for one polarisation and positive for another, and that is the widest of several such stretches. But to count as hyperbolic it has to be larger in size than ε₂ in both, and no such range is 0.05 eV wide. Within that stretch it comes nearest at 1.21 eV, where ε is 8.0 + 15i across c and −7.7 + 14i along c."]}, "run_times": {"this_property": ["r²SCAN single point with independent-particle optics (9 atoms, 539 k-points, 137 bands, k·p interpolation between the k-points): 96 s on 4 vCPUs (AMD EPYC)."]}}